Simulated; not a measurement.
{"formula": "Cs2OSeCl4", "space_group": "Cmcm", "property": "relaxed structure and formation energy", "method": {"name": "r²SCAN+rVV10", "program": "dft"}, "notes": ["A learned potential took the relaxation's first steps, and DFT finished it. No distortion of lower symmetry was looked for, except any that an order of spins or orbitals brings, so the crystal may be unstable against one.", "The hull is built from a list of measured and predicted phases of these elements, in the same method. Most of those were relaxed by a learned potential and then loosely by DFT, which in a few left the potential's cell as it was.", "A label such as Cs1 counts that element's sites, in the structure's order.", "The formation energy is relative to bcc Cs, O₂ molecules, trigonal Se and Cl₂ molecules.", "Our list of phases has no other structure of this formula, so none was compared.", "The gap of a halide in r²SCAN+rVV10 is typically 25 to 35% too narrow, by our tests."], "values": {"formation_energy_eV_per_atom": -1.521, "energy_above_hull_meV_per_atom": 22, "cohesive_energy_eV_per_atom": 3.07, "band_gap_eV": 3.32, "gap_is_direct": false, "least_direct_gap_eV": 3.48, "density_g_per_cm3": 3.39, "volume_Å3_per_atom": 30.8, "magnetic_order": "none", "dimensions_of_bonding": 3, "is_polar": false, "nearest_neighbours_Å": {"O–Se": 1.61, "Se–Cl": 2.51, "Cs–O": 3.24, "Cs–Cl": 3.46}, "neighbours": {"Cs1": "1 O at 3.24 Å and 8 Cl (4 at 3.46 and 4 at 3.60 Å)", "Cs2": "8 Cl (4 at 3.50 and 4 at 3.52 Å) and 2 O at 3.73 Å [2 more O at 4.34 Å]", "O": "1 Se at 1.61 Å and 3 Cs (1 at 3.24 and 2 at 3.73 Å)", "Se": "1 O at 1.61 Å and 4 Cl at 2.51 Å [SeOCl₄ square pyramid]", "Cl": "1 Se at 2.51 Å and 4 Cs at 3.46 to 3.60 Å"}, "lowest_mixture_of_other_formulas": [{"formula": "Cs2SeCl6", "space_group": "Fm-3m", "share_of_atoms": 0.562, "formation_energy_eV_per_atom": -1.451, "structure_is_from": "the Materials Project"}, {"formula": "CsCl", "space_group": "Pm-3m", "share_of_atoms": 0.25, "formation_energy_eV_per_atom": -2.341, "structure_is_from": "the Materials Project"}, {"formula": "SeO2", "space_group": "P4_2/mbc", "share_of_atoms": 0.188, "formation_energy_eV_per_atom": -0.753, "structure_is_from": "the Materials Project"}], "energy_above_that_mixture_meV_per_atom": 22}, "structure": {"cell": {"a": 7.42, "b": 15.347, "c": 8.655}, "sites": [["Cs", "4c", 0, 0.0406, 0.25], ["Cs", "4c", 0, 0.726, 0.25], ["O", "4c", 0, 0.2515, 0.25], ["Se", "4c", 0, 0.3562, 0.25], ["Cl", "16h", 0.239, 0.3787, 0.0488]], "relaxed_in": "r²SCAN+rVV10", "before_relaxation": {"source": "a calculated one, made by putting other elements into a structure from the Materials Project or the Crystallography Open Database and relaxing it with the learned potential PET-OMat", "space_group": "Cmcm", "cell": {"a": 7.564, "b": 17.095, "c": 8.573}, "sites": [["Cs", "4c", 0, 0.0305, 0.25], ["Cs", "4c", 0, 0.7355, 0.25], ["O", "4c", 0, 0.2645, 0.25], ["Se", "4c", 0, 0.36, 0.25], ["Cl", "16h", 0.2363, 0.3808, 0.0443]]}}, "notes_on_the_results": {"notes": ["No moments survive from a start with parallel spins.", "The band gap is indirect, from a point near k = (0.5, 0, 0) to a point near k = (0, 0, 0.22). The least direct gap lies at a point near k = (0.46, 0, 0). Here k is in the reciprocal axes of the conventional cell."], "on_the_method": {"known_error": "On compounds with a large volume per atom in our tests, it missed measured formation enthalpies by 0.06 eV per atom and volumes by 1.7% on average. Its competing phases and elements may have used any of our builds. Put on one zero, their energies agreed within 0.13 meV per atom in nine of ten, but about one magnetic run in fifty ended in another state."}}, "run_times": {"relaxation_and_ground_state": ["The learned potential PET-MAD, first guess at the structure, which DFT may not use (16 atoms): 13 s on 4 vCPUs (Intel Xeon).", "r²SCAN+rVV10 single point (16 atoms, 3×3×3 k-mesh, spin-polarised): 33 s on 4 vCPUs (Intel Xeon).", "r²SCAN+rVV10 single point (16 atoms, 90 k-points): 6 s on 16 vCPUs (AMD EPYC).", "r²SCAN+rVV10 relaxation (16 atoms, 3×3×3 k-mesh, 6 steps): 13 s on 16 vCPUs (Intel Xeon).", "r²SCAN+rVV10 single point with band energies, 3 runs (16 atoms, 3×3×3 k-mesh): from 5 s (bands at 15 k-points) to 18 s (bands at 46 k-points) on 16 vCPUs, summing to 35 s.", "Together these used 17 vCPU-minutes."]}}